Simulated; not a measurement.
{"step": "ZrF3* → ZrF2* + F*", "face": "ZrSi₂(021)", "about": "Part of a network of reactions for the thermal atomic layer deposition of ZrSi2 on itself. The slab was cut from the crystal at rev-vdW-DF2's lattice (a = 3.698, b = 14.789, c = 3.674 Å), and is 8.9 Å thick, with its lowest 56% of atoms held and Si outermost. In rev-vdW-DF2 it had the lowest surface energy, by only 2.8%, of 36 endings of 9 low-index faces that aren't polar, each in its smallest cell, at chemical potentials midway between those of the film's equilibria with its two neighbouring solids. In rev-vdW-DF2's tests of this slab with Cl, CO and an adatom, a finer k-mesh than the energies' moved an energy of adsorption by up to 0.02 eV (1.3%), a wider cell (where the site was the same) by 0.03 eV (2.3%), and more held layers by 0.10 eV (7.1%), where the percentages are of those energies' mean size. By rev-vdW-DF2's static energies this ending would take up more Si even at the film's Si-poor limit, so a lone fragment here binds to a face that would probably be partly covered.", "method": "Plane-wave PAW DFT in our DFT code. rev-vdW-DF2 made the structures and vibrations, from starts that learned potentials proposed, and r²SCAN+rVV10, optB88-vdW and RPBE are single points on those structures. optB88-vdW is close kin to rev-vdW-DF2, so their agreement shows little, and RPBE has no dispersion, so it binds large fragments too weakly. A star marks what is adsorbed. Each fragment is alone in its cell on a clean face, where a film that grows is crowded and rough. Energies are electronic, with no zero-point energy unless they say so. The slab is Zr18Si36, with its lowest 30 atoms held, in a cell of 0.92 nm² by 25 Å, with a dipole correction. Its k-mesh is 2×2 shifted for structures and 3×3 for energies, which are extrapolated from a Gaussian smearing of 0.2 eV. Each energy had a search for lower electronic states. rev-vdW-DF2's also tested for a magnet, and the other methods have spin only where it found one. Wavenumbers are with the slab held still, so by the reduced mass the stretch of a bond to one of its atoms is too low, by up to about half where that atom is much the lighter. Reactants and products are each at their lowest found, and apart, from runs that aren't among those timed here. Atoms count as bonded within 1.22 times the sum of their covalent radii plus 0.1 Å, and hollows of different stacking aren't told apart.", "search": "The learned potential PET-MAD began 18 scans and 40 guesses with the bonds half made, and refined the lowest, which it also tried at 24 other places. Another learned potential climbed from 32 copies of the lowest tops. DFT tried 4 of the lowest paths, and a lower one may exist. Moves between sites and conformers are taken to be faster than the step. One calculator jumped between all these structures, which is the likely cause of any warning on its trajectory's energy.", "known_errors": ["Against 15 barriers of small molecules on Ru, Rh, Ir and NiAl, derived from measurements (three are those of functionals that match molecular beams, one of them RPBE), the mean absolute error was 0.41 eV (46% of the mean size) in rev-vdW-DF2, 0.50 (55%) in r²SCAN+rVV10, 0.35 (39%) in optB88-vdW and 0.16 (18%) in RPBE. On average rev-vdW-DF2 put the 7 from the gas 0.56 eV (77%) too low, the 5 splittings on the surface 0.29 eV (31%) too low and the 3 recombinations 0.28 eV (22%) too high. In rev-vdW-DF2, 29 differences between them of over 0.2 eV (0.87 on average) were 58% off, and 86% had the right sign. So rev-vdW-DF2 missed our pass mark (0.2 eV and 25%, with differences under 50% off and 85% right in sign). RPBE met it. Trends between faces are barely tested. No measured case had a halogen, a precursor or a large ligand, or was on Mo or a silicide.", "In all 26 whole reactions that were checked against tabulated enthalpies (of metal halides, carbonyls and RuO₄), all four methods put the way from the gaseous precursor to the film too far uphill, by a mean 1.6 to 1.9 eV a molecule (47% to 57% of the mean size). Their spread doesn't show this error, and how it's shared among the steps is unknown.", "A random 162 steps were searched again on PET-MAD alone, about three times as hard and from another seed. In rev-vdW-DF2 its top was over 0.1 eV lower (about 14% of a typical barrier) in 24, and that much higher in 11. Only 10 of the lower ones were converged saddles that lead to the products, and those were at most 0.5 eV lower.", "As a test of the program alone, VASP made r²SCAN+rVV10 single points on the same structures for 1099 steps of smaller fragments without spin. Its barriers differed from our DFT code's by a mean 0.004 eV (0.6% of their mean size), and by at most 0.03."], "outcome": "The top is a saddle that was converged on DFT's forces, with a negative curvature along its mode. DFT relaxations from its two sides gave the structures before and after it. Those could stop at 0.05 eV/Å, so either may be a shelf and no true minimum.", "top_above_the_reactants_eV": {"rev-vdW-DF2": 0.96, "r²SCAN+rVV10": 1.03, "optB88-vdW": 0.97, "RPBE": 0.88, "range": "0.15 eV, 16% of their mean size (0.07 eV without RPBE)"}, "reaction_energy_eV": {"rev-vdW-DF2": 0.29, "r²SCAN+rVV10": 0.25, "optB88-vdW": 0.35, "RPBE": 0.26, "range": "0.10 eV, 35% of their mean size (0.10 eV without RPBE)", "signs": "agree"}, "rates": {"about": "By transition-state theory, at kT/h over the highest in free energy of the top and the two sides, with no tunnelling, diffusion or count of equivalent paths. Where two fragments meet, a constant is per site, and is to be multiplied by both coverages. The adsorbate's atoms vibrate harmonically on a rigid slab, with imaginary modes and those under 50 cm⁻¹ raised to that, which understates the entropy of what is loosely bound.", "°C": [200, 300, 400], "forward": {"rev-vdW-DF2_zero_point_change_to_the_top_eV": -0.02, "rev-vdW-DF2_prefactor_over_the_top_at_300_°C_per_s": "6.8e+12", "log10_rate_constant_per_s": {"rev-vdW-DF2": [2.8, 4.6, 5.8], "r²SCAN+rVV10": [2.0, 3.9, 5.2], "optB88-vdW": [2.7, 4.5, 5.7], "RPBE": [3.6, 5.3, 6.4], "range": [1.6, 1.4, 1.2], "range_without_RPBE": [0.8, 0.7, 0.6]}}, "backward": {"rev-vdW-DF2_zero_point_change_to_the_top_eV": -0.02, "rev-vdW-DF2_prefactor_over_the_top_at_300_°C_per_s": "4.6e+12", "log10_rate_constant_per_s": {"rev-vdW-DF2": [5.7, 6.9, 7.8], "r²SCAN+rVV10": [4.5, 6.0, 7.0], "optB88-vdW": [6.2, 7.4, 8.2], "RPBE": [6.2, 7.3, 8.2], "range": [1.7, 1.4, 1.2], "range_without_RPBE": [1.7, 1.4, 1.2]}}}, "in_rev-vdW-DF2": {"apart": {"ZrF3*": "Zr to 3 Si and 3 Zr; F to 1 Zr (×2)", "ZrF2*": "Zr to 3 Si and 3 Zr; F to 1 Zr", "F*": "F to 1 Si and 1 Zr"}, "along_the_path": {"before": {"eV_against_the_top_on_the_structures_mesh": -0.95, "parting_Zr1–F2_Å": 2.06, "bonded": "Zr to 3 Si and 2 Zr; F to 1 Zr (×2)"}, "top": {"eV_against_the_top_on_the_structures_mesh": 0.0, "parting_Zr1–F2_Å": 2.28, "bonded": "Zr to 4 Si and 2 Zr; F to 1 Si; F to 1 Zr"}, "after": {"eV_against_the_top_on_the_structures_mesh": -0.28, "parting_Zr1–F2_Å": 3.93, "bonded": "Zr to 3 Si and 3 Zr; F to 1 Si; F to 1 Zr"}}, "at_the_top": {"bonds_to_the_slab_Å": {"Zr1–Si(s)": [2.8, 2.87, 3.15, 3.23], "Zr1–Zr(s)": [3.17, 3.35], "F2–Si(s)": [1.87], "F3–Zr(s)": [2.29]}, "own_bonds_Å": {"Zr1–F2": 2.28, "Zr1–F3": 2.03, "Zr1–F4": 1.91}, "bader_charge_e": -0.17, "bader_charges_e": {"Zr1": 2.08, "F2": -0.84, "F3": -0.75, "F4": -0.66}, "work_function_eV": {"clean": 4.95, "with_it": 5.29}, "d_band_centre_of_the_bonded_atoms_when_clean_eV": 1.3, "largest_move_of_a_slab_atom_Å": 0.21, "wavenumbers_cm-1": "58i 65 81 98 128 142 146 217 278 343 464 634", "structure_Å": "Zr1 0.00 0.00 1.21; F2 -1.55 1.56 1.79; F3 -1.81 -0.93 1.20; F4 0.95 -0.09 2.86; Si(s) 0.60 -0.29 -1.95; Zr(s) -2.09 -0.74 -1.06; Zr(s) 0.03 2.35 -1.18; Si(s) 0.31 -2.25 -0.42; Si(s) 2.23 0.83 -0.40; Si(s) -2.33 1.82 0.11"}}, "run_times": ["a search for a fragment's poses with the learned potential PET-MAD (58 atoms): 351 s on 16 vCPUs (Intel Xeon).", "a search for a step's saddles with the learned potential PET-MAD (58 atoms): 561 s on 16 vCPUs (Intel Xeon).", "rev-vdW-DF2 search for a saddle and its ends in our DFT code, with the learned potential PET-MAD choosing the steps, 2 runs (58 atoms): 326 to 467 s each on 16 vCPUs (AMD EPYC).", "rev-vdW-DF2 relaxation of a slab in our DFT code (54 atoms): 18 s on 16 vCPUs (AMD EPYC).", "rev-vdW-DF2 single point on a slab in our DFT code, with a search for lower electronic states, 3 runs (54 to 58 atoms): 11 to 548 s each on 16 vCPUs (AMD EPYC, Intel Xeon).", "r²SCAN+rVV10 single point on a slab in our DFT code, with a search for lower electronic states, 2 runs (54 to 58 atoms): 105 to 112 s each on 16 vCPUs (Intel Xeon).", "optB88-vdW single point on a slab in our DFT code, with a search for lower electronic states, 2 runs (54 to 58 atoms): 50 to 69 s each on 16 vCPUs (Intel Xeon).", "RPBE single point on a slab in our DFT code, with a search for lower electronic states, 2 runs (54 to 58 atoms): 16 to 17 s each on 16 vCPUs (AMD EPYC).", "searches for saddles and their ends with a learned potential, and not DFT (58 atoms): 16 s on one shared H100.", "rev-vdW-DF2 force constants of an adsorbate by finite differences in our DFT code (58 atoms): 197 s on 16 vCPUs (AMD EPYC)."]}